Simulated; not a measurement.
{"formula": "Sc8Co2Ru", "space_group": "C2/m", "property": "plasma frequency and Fermi velocity", "method": {"name": "r²SCAN", "program": "The DFT code and BoltzTraP2 26.3.1", "known_error": "In our tests on 28 metals, its plasma frequencies missed the measured ones by 13% in the median and were mostly too high, most of all in the magnets Fe and FeSn, at 1.7 and 2.6 times the measured."}, "notes": ["BoltzTraP2 interpolated the bands from 726 irreducible k-points. The sums over the Fermi surface are at 300 K, without spin–orbit coupling. The plasma frequency is Drude's, unscreened. All electrons are taken to have one mean free path λ, which isn't calculated. Correlations that make electrons heavier are left out.", "These are the figures of the magnetic order that is given, and can change much with that order.", "The remaining notes are on the crystal's structure and ground state.", "r²SCAN puts the magnetic metals Cr, Fe and Co too low in energy beside many of their compounds, so one that has been made can seem unstable, most of all where that element is among its competing phases."], "caution": "The crystal's structure or ground state is in some doubt; see the notes after the results.", "structure": {"cell": {"a": 7.767, "b": 11.375, "c": 5.225, "beta": 107.35}, "sites": [["Sc", "4g", 0, 0.2198, 0], ["Sc", "4i", 0.3613, 0, 0.1878], ["Sc", "8j", 0.1975, 0.1305, 0.5944], ["Co", "4h", 0, 0.3137, 0.5], ["Ru", "2a", 0, 0, 0]], "relaxed_in": "r²SCAN", "starting_structure": "a calculated one from the Alexandria database"}, "values": {"plasma_frequency_eV": 2.02, "rms_fermi_velocity_1e5_m_per_s": 1.86, "resistivity_times_mean_free_path_1e-16_ohm_m2": 24.2, "lowest_plasma_frequency_eV": 1.71, "highest_plasma_frequency_eV": 2.17, "resistivity_times_mean_free_path_along_best_axis_1e-16_ohm_m2": 20.8, "resistivity_times_mean_free_path_along_worst_axis_1e-16_ohm_m2": 32.6}, "ground_state": {"method": "r²SCAN", "program": "dft", "energy_above_hull_meV_per_atom": 116, "magnetic_order": "antiferromagnetic", "kind_of_order_is_decided_in_this_method": false}, "notes_on_the_results": {"notes": ["The plasma frequency is 2.17 eV at 19° from a, 2.15 along b and 1.71 at 19° from the normal to the ab plane, with a root mean square of 2.02. On their own k-mesh, these sums have 0.91 states per eV and atom at the Fermi level.", "The resistivity times λ is 20.8 × 10⁻¹⁶ Ω m² at 15° from a, 22.1 along b and 32.6 at 15° from the normal to the ab plane, with a harmonic mean of 24.2.", "The remaining notes are on the crystal's structure and ground state.", "Another structure of this formula, one from Alexandria in space group C2/m too but with its atoms arranged differently, lies 77 meV per atom below the crystal.", "The magnetic order is undecided, since the lowest states are too close to rank with confidence. DFT often gives a metal weak moments that the real one lacks, so this one's may not be real."]}, "run_times": {"this_property": ["r²SCAN single point with band energies, 6 runs (11 atoms, 441 k-points, spin-polarised): from 1.9 min (bands at 109 k-points) to 3.5 min (bands at 320 k-points) on 16 vCPUs (Intel Xeon), summing to 17 min.", "BoltzTraP2, band interpolation and Boltzmann transport, 3 runs (11 atoms, 16 bands): from 5 s (109 irreducible k-points) to 8 s (726 irreducible k-points) on 4 vCPUs (Intel Xeon), summing to 18 s.", "Together these used 4.6 vCPU-hours."]}}